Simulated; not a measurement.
{"formula": "YAl3N4", "space_group": "Cm", "property": "a dopant's or impurity's charge states, levels and formation energy", "of": {"defect": "Ba on Y's site"}, "series": ["Guests on Y's site in YAl3N4 (Cm)", "Ba on Y's site in different crystals"], "results": {"r²SCAN": {"method": {"name": "r²SCAN supercell at one k-point, searched from several starting structures in PBEsol, corrected for its size, and set against HSE06's band edges, with the energies of the states that are stable or nearly so from a larger supercell of 144 atoms", "program": "VASP 6.6.1 for the supercells and the alignment of the band edges, and our DFT code for the host's permittivities, gap in HSE06 and competing phases, with our own scripts for the search, the relaxations and the size correction", "known_error": "As it's run here, 23 levels of single acceptors were 0.20 eV from measured ones on average, or 48% of their mean depth, and mostly too deep. It gave no value for 1 more, which may be the harder ones. The tests of the method as it's run here weren't blind: the calculation, and our rules for which values count, were refined after results on those cases had been seen, though nothing was fitted to them. With earlier builds and no larger supercell, a blind test missed our pass mark on 15 acceptors, whose depths were 0.20 eV from measured ones on average (75% of the mean depth), and mostly too large. Formation energies were checked only for 8 interstitial 3d metals in Si, and were 0.43 eV (16%) from measured ones on average, and mostly too low.", "formation_energies": "They are VASP's, all lowered by 0.01 eV, which is our DFT code's difference from it on single points at a charge of −1, each with its own elements. That is because VASP's PAW files here are lighter."}, "values": {"host_band_gap_in_HSE06_eV": 3.71, "stable_charges": [0, -1], "further_charges_may_be_stable": true, "transition_levels": [{"charges": "0/-1", "above_valence_band_eV": 1.56, "below_conduction_band_eV": 2.15}], "formation_energy_with_fermi_level_at_valence_band_top_eV": {"0": 3.56, "-1": 5.12}, "formation_energy_with_fermi_level_in_mid_gap_eV": 3.26, "growth_for_these_energies": {"favours_the_defect": "most", "chemical_potentials_from_elements_at_0_K_eV": {"Ba": -0.48, "Y": -2.89}, "in_equilibrium_with": ["the phases into which the crystal would decompose, in its place", "N₂ gas at 1000 K and 1 bar", "solid Ba₃Al₂N₄ from the Materials Project", "solid AlN from the Materials Project", "solid YN from the Materials Project"]}, "unpaired_electrons": {"0": 1, "-1": 0}, "capture_of_a_carrier": {"charge_before": 0, "captures": "electron", "zero_phonon_line_eV": 2.15, "relaxation_energy_eV": 0.62, "mean_phonon_energy_meV": 57, "huang_rhys_factor": 10.9, "classical_barrier_to_nonradiative_capture_eV": 0.93, "emission_peak_if_radiative_eV": 1.53, "emission_width_at_300_K_eV": 0.5}}, "bader_charges": {"method": "Bader's partition of r²SCAN's density in our DFT code, on VASP's structures and spins, in units of e. They are usually much smaller than formal charges.", "by_the_cell's_charge": {"+1": {"guest": 1.31, "atom_that_it_replaces": 1.93, "nearest_neighbours": [{"element": "N", "count": 4, "mean_charge": -2.01, "in_the_perfect_crystal": -2.27}]}, "0": {"guest": 1.29, "atom_that_it_replaces": 1.93, "nearest_neighbours": [{"element": "N", "count": 4, "mean_charge": -2.14, "in_the_perfect_crystal": -2.27}]}, "−1": {"guest": 1.23, "atom_that_it_replaces": 1.93, "nearest_neighbours": [{"element": "N", "count": 4, "mean_charge": -2.27, "in_the_perfect_crystal": -2.27}]}}}, "second_code": {"method": "Our DFT code repeated the stable states in r²SCAN as single points on VASP's structures and spins, with its own PAW files and its own energies of the elements. It then searched each for a lower electronic state, with the spin free and the atoms held. The structures, the band edges, any change in a larger supercell and any hydrogen-like estimate are taken from the first calculation, so those aren't checked.", "levels_above_valence_band": {"(0/−1)": {"VASP_eV": 1.56, "dft_eV": 1.55, "difference_as_percent_of_the_gap": -0.3}}, "formation_energy_from_the_elements_in_mid_gap": {"VASP_eV": 5.69, "dft_eV": 5.67, "difference_as_percent": -0.2}, "search_by_charge": {"+1": "It found no state more than 0.05 eV lower.", "0": "It found no state more than 0.05 eV lower.", "−1": "It found no state more than 0.05 eV lower."}}, "g0w0": {"method": "Our DFT code ran G₀W₀ from r²SCAN, without spin–orbit coupling, on the host's own cell, with a k-mesh of 4×3×4, and on the defect's closed shells, with the supercell's 72 sites and one k-point. A closed shell's quasiparticle gives the level with the atoms held, and our own code corrects that for the cell's size, taking its charge as a point. VASP's energy of the relaxation that follows is added where an electron leaves, and subtracted where one arrives. A level that takes several electrons at once is the mean of its steps. These levels weren't converged in the cell's size or checked against measurements, and a d or f level can depend strongly on the functional from which G₀W₀ starts.", "host's_gap_eV": 4.09, "levels": {"(0/−1)": {"r²SCAN's_level_as_percent_of_HSE06's_gap": 42, "G₀W₀'s_level_above_its_valence_band_eV": 1.4, "as_percent_of_its_gap": 34, "steps": [{"from_charge": -1, "to_charge": 0, "G₀W₀'s_level_with_the_atoms_held_eV": 1.0, "r²SCAN's_relaxation_energy_eV": 0.44, "change_in_a_larger_supercell_eV": -0.04}]}}}}, "HSE06": {"method": {"name": "HSE06 supercell at one k-point, with the atoms relaxed from where r²SCAN left them after a search in PBEsol, and also from where the other hybrid did, and corrected for its size, with r²SCAN's changes of energy in a larger supercell of 144 atoms", "program": "Our DFT code, after the semilocal runs in VASP 6.6.1, with our own scripts for the search, the relaxations and the size correction", "known_error": "As it's run here, 22 levels of single acceptors were 0.12 eV from measured ones on average, or 29% of their mean depth. It gave no value for 2 more, which may be the harder ones. The tests of the method as it's run here weren't blind: the calculation, and our rules for which values count, were refined after results on those cases had been seen, though nothing was fitted to them."}, "values": {"host_band_gap_eV": 3.73, "stable_charges": null, "transition_levels": [{"charges": "+1/0", "above_valence_band_eV": null, "below_conduction_band_eV": null}, {"charges": "0/-1", "above_valence_band_eV": 1.37, "below_conduction_band_eV": 2.36}], "capture_of_a_carrier": {"charge_before": 0, "captures": "electron", "zero_phonon_line_eV": 2.36, "relaxation_energy_eV": 0.75, "mean_phonon_energy_meV": 60, "huang_rhys_factor": 12.6, "classical_barrier_to_nonradiative_capture_eV": 0.86, "emission_peak_if_radiative_eV": 1.61, "emission_width_at_300_K_eV": 0.55}}}, "DD-RSH-CAM": {"method": {"name": "DD-RSH-CAM supercell at one k-point, with the atoms relaxed from where r²SCAN left them after a search in PBEsol, and also from where the other hybrid did, and corrected for its size, with r²SCAN's changes of energy in a larger supercell of 144 atoms", "program": "Our DFT code, after the semilocal runs in VASP 6.6.1, with our own scripts for the search, the relaxations and the size correction", "known_error": "As it's run here, 20 levels of single acceptors were 0.53 eV from measured ones on average, or 122% of their mean depth, and mostly too deep. We count that as a miss. It gave no value for 4 more, which may be the harder ones. The tests of the method as it's run here weren't blind: the calculation, and our rules for which values count, were refined after results on those cases had been seen, though nothing was fitted to them."}, "values": {"host_band_gap_eV": 4.26, "stable_charges": null, "transition_levels": [{"charges": "+1/0", "above_valence_band_eV": null, "below_conduction_band_eV": null}, {"charges": "0/-1", "above_valence_band_eV": 1.91, "below_conduction_band_eV": 2.35}], "capture_of_a_carrier": {"charge_before": 0, "captures": "electron", "zero_phonon_line_eV": 2.35, "relaxation_energy_eV": 0.81, "mean_phonon_energy_meV": 62, "huang_rhys_factor": 13.1, "classical_barrier_to_nonradiative_capture_eV": 0.74, "emission_peak_if_radiative_eV": 1.54, "emission_width_at_300_K_eV": 0.58}}}}, "agreement": "This defect has no settled list of stable charges in HSE06 or DD-RSH-CAM, so the functionals aren't compared on those, or on whether it has donor or acceptor levels. The one level that can be compared is (0/−1): r²SCAN, HSE06 and DD-RSH-CAM put it 42%, 37% and 45% of the way up their gaps, and differ by 8% of the gap. Levels that aren't settled in HSE06 and DD-RSH-CAM are left out of this comparison, and may differ more. These results aren't independent: the hybrids start from r²SCAN's structures and spins, or from each other's, and try no other charge, and r²SCAN takes HSE06's band edges. At a charge of +1 their spins differ, with a net moment of 2 μB in r²SCAN, 0 μB in HSE06 and 2 μB in DD-RSH-CAM.", "formation_energy_from_the_elements_in_mid_gap": {"about": "The guest comes from its element at 0 K, and any atom that it replaces returns to its own, so no compound limits their chemical potentials. The Fermi level is in the middle of HSE06's gap, and each method has its own lowest charge there. The elements have r²SCAN's structures and magnetic orders in each method, but for weak moments and moves worth under 0.05 eV, and any change that r²SCAN found in a larger supercell is added in each. Unless it's noted otherwise, the r²SCAN and rev-vdW-DF2 values are VASP's, shifted by our DFT code's difference from it on single points in r²SCAN. The HSE06 value comes from the same code and supercells as its levels, with no dispersion forces. The rev-vdW-DF2 value comes from single points in VASP on r²SCAN's structures and spins, at each charge within 0.5 eV of the lowest in r²SCAN. HSE06's and rev-vdW-DF2's formation energies haven't been checked against measurements.", "r²SCAN": {"program": "VASP, shifted towards our DFT code", "charge": -1, "energy_eV": 5.67}, "HSE06": {"no_value": "It isn't settled in this method."}, "rev-vdW-DF2": {"program": "VASP, shifted towards our DFT code", "charge": -1, "energy_eV": 5.24}, "agreement": {"on_the_sign": "they agree", "spread_eV": 0.43, "spread_as_percent_of_the_mean_size": 8}}, "explaining_quantities": {"about": "These are for the first supercell, and the charges that came out stable, except those whose energy is only an estimate. Each functional relaxes from the last one's structure, and stops once it's predicted to gain under 8 meV more (16 in r²SCAN, after its first step), so distances may be a few hundredths of an Å off its own minimum, or still the last one's. One k-point can split bonds that should be equal, by as much as 6% for a soft centre in a narrow gap, and so a splitting of that size doesn't show a real distortion. A guest's move off its site may be false too. Orbitals are Kohn–Sham ones at the supercell's one k-point, which misses the band edges, and count from that functional's own valence-band top with no correction for the cell's charge, so they aren't transition levels. The nearest atoms needn't all be bonded.", "host_band_edges_on_r²SCAN's_structure_with_the_mean_potentials_aligned": {"r²SCAN": {"valence_band_top_eV": 0.0, "conduction_band_bottom_eV": 2.99}, "HSE06": {"valence_band_top_eV": -0.67, "conduction_band_bottom_eV": 3.04}}, "host_static_permittivity_in_r²SCAN_principal_values": [9.7, 9.8, 11.6], "r²SCAN": {"moments_and_shares": "within VASP's atomic spheres", "nearest_atoms_of_the_replaced_atom_Å": {"N": [2.13, 2.13, 2.2, 2.21]}, "by_charge": {"+1": {"is_settled": false, "nearest_atoms_Å": {"N": [2.3, 2.32, 2.4, 2.47]}, "guest_off_its_site_Å": 0.28, "largest_move_of_a_host_atom_Å": 0.35, "the_cell's_moment_μB": 2, "moment_on_the_guest_μB": 0.1, "highest_filled_orbital": {"eV": 0.2, "percent_on_the_guest": 8}, "lowest_empty_orbital": {"eV": 0.81, "percent_on_the_guest": 8}}, "0": {"nearest_atoms_Å": {"N": [2.3, 2.35, 2.37, 2.46]}, "guest_off_its_site_Å": 0.31, "largest_move_of_a_host_atom_Å": 0.36, "the_cell's_moment_μB": 1, "moment_on_the_guest_μB": 0.08, "highest_filled_orbital": {"eV": 0.28, "percent_on_the_guest": 8}, "lowest_empty_orbital": {"eV": 1.06, "percent_on_the_guest": 14}}, "-1": {"no_atom_moved_in_this_functional": true, "nearest_atoms_Å": {"N": [2.35, 2.36, 2.44, 2.46]}, "guest_off_its_site_Å": 0.11, "largest_move_of_a_host_atom_Å": 0.34, "the_cell's_moment_μB": 0, "highest_filled_orbital": {"eV": 0.64, "percent_on_the_guest": 11}, "lowest_empty_orbital": {"eV": 3.77, "percent_on_the_guest": 1}}}}, "HSE06": {"moments_and_shares": "Hirshfeld's and Voronoi's, in our DFT code", "nearest_atoms_of_the_replaced_atom_Å": {"N": [2.12, 2.12, 2.19, 2.21]}, "by_charge": {"+1": {"is_settled": false, "nearest_atoms_Å": {"N": [2.29, 2.31, 2.38, 2.45]}, "guest_off_its_site_Å": 0.32, "largest_move_of_a_host_atom_Å": 0.37, "the_cell's_moment_μB": 0, "highest_filled_orbital": {"eV": 0.14, "percent_on_the_guest": 8}, "lowest_empty_orbital": {"eV": 1.89, "percent_on_the_guest": 12}}, "0": {"is_settled": false, "nearest_atoms_Å": {"N": [2.31, 2.34, 2.42, 2.43]}, "guest_off_its_site_Å": 0.28, "largest_move_of_a_host_atom_Å": 0.42, "the_cell's_moment_μB": 1, "moment_on_the_guest_μB": 0.12, "highest_filled_orbital": {"eV": 0.35, "percent_on_the_guest": 8}, "lowest_empty_orbital": {"eV": 2.05, "percent_on_the_guest": 12}}, "-1": {"is_settled": false, "nearest_atoms_Å": {"N": [2.35, 2.35, 2.43, 2.44]}, "guest_off_its_site_Å": 0.12, "largest_move_of_a_host_atom_Å": 0.34, "the_cell's_moment_μB": 0, "highest_filled_orbital": {"eV": 0.64, "percent_on_the_guest": 10}, "lowest_empty_orbital": {"eV": 4.55, "percent_on_the_guest": 1}}}}, "DD-RSH-CAM": {"moments_and_shares": "Hirshfeld's and Voronoi's, in our DFT code", "nearest_atoms_of_the_replaced_atom_Å": {"N": [2.12, 2.12, 2.19, 2.21]}, "by_charge": {"+1": {"is_settled": false, "nearest_atoms_Å": {"N": [2.3, 2.33, 2.4, 2.43]}, "guest_off_its_site_Å": 0.24, "largest_move_of_a_host_atom_Å": 0.35, "the_cell's_moment_μB": 2, "moment_on_the_guest_μB": 0.2, "highest_filled_orbital": {"eV": 0.2, "percent_on_the_guest": 8}, "lowest_empty_orbital": {"eV": 2.68, "percent_on_the_guest": 9}}, "0": {"is_settled": false, "nearest_atoms_Å": {"N": [2.32, 2.33, 2.42, 2.43]}, "guest_off_its_site_Å": 0.26, "largest_move_of_a_host_atom_Å": 0.41, "the_cell's_moment_μB": 1, "moment_on_the_guest_μB": 0.11, "highest_filled_orbital": {"eV": 0.36, "percent_on_the_guest": 8}, "lowest_empty_orbital": {"eV": 3.09, "percent_on_the_guest": 12}}, "-1": {"is_settled": false, "nearest_atoms_Å": {"N": [2.35, 2.36, 2.43, 2.44]}, "guest_off_its_site_Å": 0.11, "largest_move_of_a_host_atom_Å": 0.34, "the_cell's_moment_μB": 0, "highest_filled_orbital": {"eV": 0.65, "percent_on_the_guest": 10}, "lowest_empty_orbital": {"eV": 5.16, "percent_on_the_guest": 1}}}}}, "structure": {"host": {"relaxed_in": "r²SCAN", "relaxed_by": "our DFT code", "cell": {"a": 11.845, "b": 3.271, "c": 5.736, "beta": 118.34}, "sites": [["Y", "2a", 0, 0, 0], ["Al", "2a", 0.2359, 0, 0.8852], ["Al", "2a", 0.4979, 0, 0.4855], ["Al", "2a", 0.7508, 0, 0.414], ["N", "2a", 0.053, 0, 0.6809], ["N", "2a", 0.3036, 0, 0.2896], ["N", "2a", 0.5731, 0, 0.2669], ["N", "2a", 0.7878, 0, 0.784]], "starting_structure": "an ordered model of a disordered alloy, made by putting other elements into a structure from the Materials Project or the Crystallography Open Database and relaxing it with the learned potential PET-OMat"}, "defect_in_r²SCAN": {"supercell_vectors_Å": [[0.0, -9.812, 0.0], [9.133, 0.0, 5.029], [-8.634, -4.906, 5.067]], "the_16_nearest_atoms_from_the_guest_by_charge_Å": {"+1, not settled": [["N", 0.39, 1.85, 1.31], ["N", 0.43, -1.72, 1.5], ["N", -1.94, 0.08, -1.41], ["N", 1.71, 0.09, -1.78], ["Al", -1.2, -1.57, 2.41], ["Al", -1.13, 1.78, 2.35], ["Y", 0.22, -3.16, -0.15], ["Al", -2.69, -1.62, -0.75], ["Al", -2.67, 1.81, -0.73], ["N", 3.04, 0.1, 1.32], ["Al", -1.08, 0.08, -3.18], ["Al", 2.22, -1.55, 1.99], ["Al", 2.1, 1.76, 1.96], ["Al", 3.29, 0.09, -0.75], ["Y", 0.24, 3.36, -0.15], ["N", -1.01, 0.1, 3.28]], "0": [["N", 0.42, -1.65, 1.54], ["N", 0.37, 1.89, 1.35], ["N", -1.95, 0.26, -1.31], ["N", 1.73, 0.24, -1.74], ["Y", 0.21, -3.09, -0.07], ["Al", -1.17, -1.46, 2.46], ["Al", -2.68, -1.44, -0.69], ["Al", -1.12, 1.87, 2.41], ["Al", -1.18, 0.24, -3.08], ["N", 3.03, 0.21, 1.41], ["Al", 2.17, -1.44, 2.1], ["Al", -2.67, 1.91, -0.67], ["Al", 3.29, 0.23, -0.66], ["Al", 1.59, -1.39, -2.67], ["Y", 0.22, 3.41, -0.07], ["Al", 2.07, 1.85, 2.03]], "-1": [["N", 0.3, -1.8, 1.49], ["N", 0.3, 1.8, 1.49], ["N", 1.73, 0.0, -1.72], ["N", -2.12, 0.0, -1.24], ["Al", -1.21, 1.66, 2.49], ["Al", -1.21, -1.67, 2.49], ["Y", 0.12, -3.26, 0.01], ["Y", 0.11, 3.26, 0.01], ["Al", -1.32, 0.0, -2.99], ["Al", 3.22, 0.0, -0.6], ["Al", -2.78, -1.65, -0.61], ["Al", -2.78, 1.65, -0.61], ["N", 2.94, 0.0, 1.48], ["Al", 2.0, -1.65, 2.12], ["Al", 2.0, 1.65, 2.12], ["Al", 1.51, 1.62, -2.61]]}}}, "notes": {"on all the methods": ["Charges from +1 to −1 were calculated, in a supercell of 72 atoms whose images lie 9.8 Å apart. There, at one mean-value k-point, away from Γ, VASP relaxed 37 defect structures with PBEsol, and then, with r²SCAN, the best at each charge that the defect held. A relaxation stops, often at its first step in the second functional, once it is predicted to gain under 4 meV more in the first or 8 meV in the second (16 after its first step), and that gain is counted. One that runs out of steps may have up to 50 meV left. The size correction (after Kumagai and Oba) uses a static permittivity of 9.7 to 11.6 by axis. Of the structures in PBEsol, 20 began from random distortions, at charges of +1, 0 and −1. Where PBEsol left other forms near the best there, the lowest few were relaxed in r²SCAN too. That stage found no clearly lower state that is counted. Since the first supercell's size can decide between close structures, one more of them, at a charge of +1, was relaxed in r²SCAN in a larger one too. No clearly lower state came of that. Afterwards the best structure was relaxed again in r²SCAN with another net moment: 2 μB at +1. Such starting structures were picked by the spins that a hybrid or a second code had found in a first pass, by close d orbitals, or by the next charge's new spin. That gave a lower state, in the first supercell by 0.13 eV at +1 (from 0 to 2 μB).", "Only the nearest neighbours are listed, so longer bonds may be left out.", "Every value leaves out spin–orbit coupling, which in r²SCAN hardly changes the host's gap.", "The host was relaxed with its symmetry kept. On a coarser k-mesh that both codes took, VASP's gap with the supercell's PAW files differs from our DFT code's in HSE06 by −0.021 eV (−0.6%), and in DD-RSH-CAM by −0.032 eV (−0.8%).", "DD-RSH-CAM's share of exact exchange comes from the electronic permittivity in r²SCAN, and wasn't made self-consistent. Fitted to the screening in the random-phase approximation on r²SCAN's bands, its inverse range is 1.39 Å⁻¹.", "The search can still miss a lower structure. In 91 settled defects of a random sample, twelve further random starting structures at each charge that they held lowered the least energy at some Fermi level by over 0.1 eV in 11, in r²SCAN's first supercell. The median of those falls was 0.4 eV (17% of the gap), and the largest 1.9 eV. Counting unstable charges too, 27 of 424 states fell by over 0.1 eV. This record's values include no such further random structures.", "To scale any error here, 0.1 eV is 2.7% of this crystal's gap in HSE06. The tests and other runs of ours that the methods' notes cite mostly used earlier builds of the programs."], "on r²SCAN": ["Aligned by the mean electrostatic potential, HSE06's valence-band top lies 0.67 eV below r²SCAN's, and its conduction-band bottom 0.05 eV above r²SCAN's, whose gap is 2.99 eV with the supercell's settings. Unless it is said below, a deep level stays put while those edges move, so its depth changes by that edge's shift.", "With r²SCAN, VASP also relaxed the states that are stable or nearly so in a larger supercell, of 144 atoms whose images lie 12.4 Å apart, and corrected them likewise. That changed their energies by 0.00 eV at +1, −0.03 eV at 0, −0.04 eV at 0 with the hole trapped and −0.07 eV at −1. The results include those changes, while the structures and the relaxation that follows a capture are the first cell's. Any other charge takes the change of the nearest one that was repeated without a trapped carrier. Counting from the valence-band top, the first cell alone gave (+1/0) at 1.01 eV; (0/−1) at 1.60 eV. Not all of that is settled.", "At a charge of −1, it has 4 N at 2.35 to 2.46 Å, where Y had 4 N at 2.12 to 2.21 Å. At a charge of 0, with one unpaired electron and 63% of the atoms' spin on two N, it has 4 N at 2.30 to 2.46 Å, where Y had 4 N at 2.12 to 2.21 Å, and lies 0.3 Å off the site. At a charge of +1, with two unpaired electrons and 60% of the atoms' spin on two N, it has 4 N at 2.30 to 2.47 Å, where Y had 4 N at 2.12 to 2.21 Å, and lies 0.3 Å off the site.", "These energies put the crystal 276 meV per atom above its competing phases of other formulas, so it is taken as level with them, which narrows the chemical potentials' range or fixes them.", "At a charge of 0 the defect can capture an electron from the conduction-band bottom, which frees 2.15 eV. The atoms then move, by 3.3 amu^½ Å in mass-weighted distance, and give 0.62 eV to phonons, so the emission peaks at 1.53 eV. Of that relaxation, 0.19 eV is the correction for the cell's size, mostly for the ions' polarisation beyond it. The motion and its forces are only those within the cell. By the forces that set off that motion, the phonons' mean energy is 57 meV, and so the Huang–Rhys factor is 11. That makes the band 0.44 eV wide at half its height in the cold, and 0.50 eV at 300 K. The two states' parabolas cross 0.93 eV up, which is the classical barrier to capture without light. Any error in HSE06's gap passes into these energies. Stiff modes rule the phonons' mean energy, so the Huang–Rhys factor is a lower bound. In our tests of an earlier version of this method in GaN, emission peaks were 0.15 to 0.9 eV too low, or 4 to 26% of its gap.", "The spin isn't settled, since in the first supercell, with no unpaired electrons the charge of +1 lies only about 0.13 eV higher than with two.", "At a charge of +1, but for the move of the valence-band top to HSE06's, holes are bound hardly more deeply than in the perfect crystal, if at all, and may lie on the host. So that charge isn't counted. Whether a charge more positive than 0 is stable isn't known, since that turns on an energy that this method can't give.", "These numbers aren't settled, and are only for information. With the Fermi level at the valence-band top, the formation energy came out at 2.58 eV at a charge of +1. Counted from the valence-band top, the runs put the level (+1/0) at 0.98 eV.", "N₂ is taken as no richer than at 1000 K and 1 bar, and all else is at 0 K. No growth is in equilibrium with so unstable a crystal. ", "HSE06 often makes so wide a gap too narrow, by a few tenths of an eV or, in the widest, by over 2 eV, so levels may lie further from one edge or both than is given, and one just inside the true gap may be missed. The edges' error also passes into the formation energies of charged states, and of those with a shallow or localised carrier.", "The chemical potentials rest on energies at 0 K in r²SCAN, by our DFT code, of the elements, the host and any competing phases, each relaxed within its symmetry and searched for lower magnetic states in small cells. Those phases were picked from lists of known and predicted crystals by earlier calculations and learned potentials' estimates, so one may have been missed. Unmeasured cells that seem to be only the host with a little of the guest weren't counted."], "on HSE06": ["Our DFT code then relaxed the perfect cell and six of the defect's structures in HSE06, on the same lattice. The perfect cell's atoms moved by up to 0.01 Å, which gained 0.02 eV, and the defect's structures were given the same moves beforehand. The valence-band top and the gap of 3.73 eV are HSE06's by our DFT code for the crystal's own cell, whose atoms were relaxed likewise, but on a k-mesh and with its symmetry kept. That widened the gap by 0.02 eV.", "The study in r²SCAN has these doubts. At a charge of +1, but for the move of the valence-band top to HSE06's, holes are bound hardly more deeply than in the perfect crystal, if at all, and may lie on the host. So that charge isn't counted. Whether a charge more positive than 0 is stable isn't known, since that turns on an energy that this method can't give. The hybrid started only from its structures and what those became in the other hybrid, so a level beside a charge of +1 isn't settled here either.", "At each structure's end our DFT code searched for a lower electronic state, with the net spin free. The atoms were held in that search, so it can miss a state that is lower only once they have moved. At a charge of +1 the state that counts is that search's, with opposed moments and no net spin, and lies 0.04 eV below the state with two unpaired electrons from which the search began, which is part of its gain on relaxing.", "At a charge of +1 the defect was also relaxed from the structure and spin that it has in DD-RSH-CAM, which gave no clearly lower state that it holds tightly.", "With r²SCAN, VASP also relaxed the states that are stable or nearly so in a larger supercell, of 144 atoms whose images lie 12.4 Å apart, and corrected them likewise. That changed their energies by 0.00 eV at +1, −0.03 eV at 0 and −0.07 eV at −1. HSE06 wasn't run in that cell, and its energies at those charges are given the same changes. Any other charge takes the change of the nearest one that was repeated without a trapped carrier. Where its own hole is spread and not trapped, that state takes the change of the one without it.", "As the Fermi level rises through the gap, the defect's charge seems to go from +1 to 0, then −1. (+1/0) isn't settled, and came out 0.87 eV above the valence-band top and 2.86 eV below the conduction-band bottom. (0/−1) lies 1.37 eV above the valence-band top and 2.36 eV below the conduction-band bottom.", "Counting from the valence-band top, the study from r²SCAN's energies, in HSE06's gap of 3.71 eV on r²SCAN's structure, has (+1/0) at 0.98 eV; (0/−1) at 1.56 eV. Not all of that study's levels are settled.", "At a charge of −1, it has 4 N at 2.35 to 2.44 Å, where Y had 4 N at 2.12 to 2.21 Å. At a charge of 0, with one unpaired electron and 59% of the atoms' spin on one N, it has 4 N at 2.31 to 2.43 Å, where Y had 4 N at 2.12 to 2.21 Å, and lies 0.3 Å off the site. At a charge of +1, it has 4 N at 2.29 to 2.45 Å, where Y had 4 N at 2.12 to 2.21 Å, and lies 0.3 Å off the site.", "The defect's own relaxation in HSE06 gained 0.08 eV at +1, 0.08 eV at 0 and 0.00 eV at −1.", "At a charge of 0 the defect can capture an electron from the conduction-band bottom, which frees 2.36 eV. The atoms then move, by 3.5 amu^½ Å in mass-weighted distance, and give 0.75 eV to phonons, so the emission peaks at 1.61 eV. Of that relaxation, 0.19 eV is the correction for the cell's size, mostly for the ions' polarisation beyond it. The motion and its forces are only those within the cell. By the forces that set off that motion, the phonons' mean energy is 60 meV, and so the Huang–Rhys factor is 13. That makes the band 0.50 eV wide at half its height in the cold, and 0.55 eV at 300 K. The two states' parabolas cross 0.86 eV up, which is the classical barrier to capture without light. Any error in HSE06's gap passes into these energies. Stiff modes rule the phonons' mean energy, so the Huang–Rhys factor is a lower bound. This hybrid's light, as it's calculated here, wasn't checked against measurement.", "HSE06 often makes so wide a gap too narrow, by a few tenths of an eV or, in the widest, by over 2 eV, so levels may lie further from one edge or both than is given, and one just inside the true gap may be missed.", "The search can miss holes that are trapped on separate anions, and the hybrid was given a further start for them only where its notes say so, on one choice of atoms. So a state with several holes may lie lower than any here, by some tenths of an eV or more, which would move or add levels on the valence band's side.", "This Ba has no valence electron left to give once the defect's charge is −1, so at +1 the further holes are on the host's atoms."], "on DD-RSH-CAM": ["Our DFT code then relaxed the perfect cell and six of the defect's structures in DD-RSH-CAM, on the same lattice. The perfect cell's atoms moved by up to 0.01 Å, which gained 0.03 eV, and the defect's structures were given the same moves beforehand. The valence-band top and the gap of 4.26 eV are DD-RSH-CAM's by our DFT code for the crystal's own cell, whose atoms were relaxed likewise, but on a k-mesh and with its symmetry kept. That widened the gap by 0.04 eV. DD-RSH-CAM's share of exact exchange falls from 100% at short range to 20% at long range, which is the inverse of the crystal's electronic permittivity, and is half way between at 0.3 Å.", "The study in r²SCAN has these doubts. At a charge of +1, but for the move of the valence-band top to HSE06's, holes are bound hardly more deeply than in the perfect crystal, if at all, and may lie on the host. So that charge isn't counted. Whether a charge more positive than 0 is stable isn't known, since that turns on an energy that this method can't give. The hybrid started only from its structures and what those became in the other hybrid, so a level beside a charge of +1 isn't settled here either.", "At each structure's end our DFT code searched for a lower electronic state, with the net spin free. The atoms were held in that search, so it can miss a state that is lower only once they have moved. For the states that count it found none more than 0.03 eV lower.", "At a charge of +1 the defect was also relaxed from the structure and spin that it has in HSE06, which gave no clearly lower state that it holds tightly.", "With r²SCAN, VASP also relaxed the states that are stable or nearly so in a larger supercell, of 144 atoms whose images lie 12.4 Å apart, and corrected them likewise. That changed their energies by 0.00 eV at +1, −0.03 eV at 0 and −0.07 eV at −1. DD-RSH-CAM wasn't run in that cell, and its energies at those charges are given the same changes. Any other charge takes the change of the nearest one that was repeated without a trapped carrier. Where its own hole is spread and not trapped, that state takes the change of the one without it.", "As the Fermi level rises through the gap, the defect's charge seems to go from +1 to 0, then −1. (+1/0) isn't settled, and came out 1.38 eV above the valence-band top and 2.88 eV below the conduction-band bottom. (0/−1) lies 1.91 eV above the valence-band top and 2.35 eV below the conduction-band bottom.", "Counting from the valence-band top, the study from r²SCAN's energies, in HSE06's gap of 3.7 eV, has (+1/0) at 0.98 eV; (0/−1) at 1.56 eV. That puts (+1/0) 2.73 eV and (0/−1) 2.15 eV below HSE06's conduction-band bottom. Not all of that study's levels are settled.", "At a charge of −1, it has 4 N at 2.35 to 2.44 Å, where Y had 4 N at 2.12 to 2.21 Å. At a charge of 0, with one unpaired electron and 64% of the atoms' spin on one N, it has 4 N at 2.32 to 2.43 Å, where Y had 4 N at 2.12 to 2.21 Å, and lies 0.3 Å off the site. At a charge of +1, with two unpaired electrons and 67% of the atoms' spin on two N, it has 4 N at 2.30 to 2.43 Å, where Y had 4 N at 2.12 to 2.21 Å.", "The defect's own relaxation in DD-RSH-CAM gained 0.07 eV at +1, 0.14 eV at 0 and 0.01 eV at −1.", "At a charge of 0 the defect can capture an electron from the conduction-band bottom, which frees 2.35 eV. The atoms then move, by 3.4 amu^½ Å in mass-weighted distance, and give 0.81 eV to phonons, so the emission peaks at 1.54 eV. Of that relaxation, 0.20 eV is the correction for the cell's size, mostly for the ions' polarisation beyond it. The motion and its forces are only those within the cell. By the forces that set off that motion, the phonons' mean energy is 62 meV, and so the Huang–Rhys factor is 13. That makes the band 0.53 eV wide at half its height in the cold, and 0.58 eV at 300 K. The two states' parabolas cross 0.74 eV up, which is the classical barrier to capture without light. Any error in DD-RSH-CAM's gap passes into these energies. Stiff modes rule the phonons' mean energy, so the Huang–Rhys factor is a lower bound. This hybrid's light, as it's calculated here, wasn't checked against measurement.", "The search can miss holes that are trapped on separate anions, and the hybrid was given a further start for them only where its notes say so, on one choice of atoms. So a state with several holes may lie lower than any here, by some tenths of an eV or more, which would move or add levels on the valence band's side."]}, "run_times": ["HSE06 single point, with a search for lower states, in our DFT code, 2 runs (72 atoms): 88 to 175 s each on 8 vCPUs (AMD EPYC).", "HSE06 relaxation, with a search for lower states, in our DFT code, 7 runs (72 atoms): 117 to 1,756 s each on 8 vCPUs (AMD EPYC, Intel Xeon).", "HSE06 band edges of the host in our DFT code (8 atoms): 15 s on 16 vCPUs (AMD EPYC).", "HSE06 relaxation of the host's own cell in our DFT code (8 atoms): 34 s on 8 vCPUs (AMD EPYC).", "HSE06 band edges of the host in our DFT code (8 atoms): 35 s on 8 vCPUs (Intel Xeon).", "DD-RSH-CAM single point, with a search for lower states, in our DFT code, 2 runs (72 atoms): 121 to 261 s each on 8 vCPUs (AMD EPYC).", "DD-RSH-CAM relaxation, with a search for lower states, in our DFT code, 7 runs (72 atoms): 179 to 2,346 s each on 8 vCPUs (AMD EPYC, Intel Xeon).", "DD-RSH-CAM band edges of the host in our DFT code (8 atoms): 25 s on 16 vCPUs (AMD EPYC).", "DD-RSH-CAM relaxation of the host's own cell in our DFT code (8 atoms): 42 s on 8 vCPUs (AMD EPYC).", "DD-RSH-CAM band edges of the host in our DFT code (8 atoms): 39 s on 8 vCPUs (AMD EPYC).", "HSE06 single point of a reference in our DFT code, 2 runs (1 to 2 atoms): 30 to 66 s each on 8 vCPUs (AMD EPYC, Intel Xeon).", "r²SCAN single point, with a search for lower states, in our DFT code, 4 runs (72 atoms): 29 to 227 s each on 8 vCPUs (AMD EPYC, Intel Xeon).", "r²SCAN single point of a reference in our DFT code, 2 runs (1 to 2 atoms): 4 to 10 s each on 8 vCPUs (AMD EPYC, Intel Xeon).", "G₀W₀ of the host in our DFT code (8 atoms): 34 s on 16 vCPUs (Intel Xeon).", "G₀W₀ of a doped supercell in our DFT code (72 atoms): 33 s on 16 vCPUs (AMD EPYC)."]}